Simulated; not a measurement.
{"formula": "FePaMoO6", "space_group": "P-31c", "property": "refractive index and optical absorption", "method": {"name": "r²SCAN+U by independent particles, moved to HSE06's gap, without excitons, local fields, phonons or spin–orbit coupling", "program": "dft", "known_error": "We have no test on magnets, and in our tests on 54 other crystals with direct gaps over 1.2 eV, it missed the refractive index measured below the gap by 3% on average."}, "notes": ["In a magnet one shift for all transitions is crude, and those within an ion's own shell, which colour many such crystals, are missing. With Pa, spin–orbit coupling could lower the edge by anything from almost nothing to about 1.2 eV, and no value from this spectrum is corrected for that. If p, d or f levels of Pa form a band edge, spin–orbit coupling mixes them, which can brighten a weak or forbidden transition, though not one that parity forbids. r²SCAN+U misplaces the f levels of Pa, so the transitions from or to them are unreliable.", "Spin–orbit coupling, which is left out, may change the gap and this spectrum.", "The onsets share the error of HSE06's gap. In our tests on 44 magnetic insulators of 3d metals, HSE06 missed the measured gap, mostly an edge of absorption, by 0.7 eV on average, and was usually too wide.", "The remaining notes are on the crystal's structure and ground state.", "Few compounds of Pa have been made, so a missing competing phase is likelier than usual.", "The gap in r²SCAN+U may be too narrow, but a U on Mo or W can also open a gap in a crystal that is really a metal.", "r²SCAN+U can choose the wrong magnetic order, or give one to a crystal that really has none."], "caution": "Some of these results are doubtful; see the notes after them.", "structure": {"cell": {"a": 5.39, "c": 8.731}, "sites": [["Fe", "2b", 0, 0, 0], ["Pa", "2c", "1/3", "2/3", 0.25], ["Mo", "2d", "2/3", "1/3", 0.25], ["O", "12i", 0.0221, 0.3404, 0.6261]], "relaxed_in": "r²SCAN+U (U = 2.5 eV on Fe and 2.7 eV on Mo)", "starting_structure": "a calculated one from the Alexandria database"}, "values": {"refractive_index_at_long_wavelengths": 2.68, "electronic_permittivity": 7.2, "refractive_index_at_589_nm": 2.55, "refractive_index_at_589_nm_by_polarisation": {"across c": 2.51, "along c": 2.64}, "birefringence_at_long_wavelengths": 0.235, "birefringence_at_589_nm": 0.125, "abbe_number": null, "onset_of_direct_absorption_at_1_per_μm_eV": 1.18, "onset_above_band_gap_eV": 0.38, "onset_of_direct_absorption_at_10_per_μm_eV": 1.7, "direct_absorption_at_589_nm_per_μm": 16, "efficiency_of_an_ideal_solar_cell_0.5_μm_thick_by_direct_absorption_percent": 21.6}, "ground_state": {"method": "r²SCAN+U", "program": "dft", "energy_above_hull_meV_per_atom": 201, "magnetic_order": "ferrimagnetic"}, "notes_on_the_results": {"notes": ["Every transition is moved up by 0.13 eV, which makes the least direct gap 0.80 eV, as in HSE06. That is also its band gap.", "The transition across r²SCAN+U's least direct gap, at Γ, is weak: its Kane energy 2|p|²/m is 0.19 eV, as a mean over polarisations (0.29 across c and 0.00 along c). That is summed over the 2 transitions within about 0.03 eV of the lowest. The first transition at that point whose mean Kane energy is 1 eV or more lies 2.79 eV higher.", "Direct absorption that is under 1 per μm, but can still matter in a thick piece, begins at the least direct gap of 0.80 eV.", "The polarisations' onsets lie close together: their spread, from where one reaches 1 per μm to where all do, is 0.02 eV.", "Up to 8 eV, the mean ε₂, smoothed by 0.1 eV, has peaks of 4.7 at 1.8 eV, 5.6 at 4.3 eV and 4.6 at 5.8 eV.", "Light of 589 nm lies above the direct gap, so the index there is the real part of a complex one, which we haven't tested and which can change fast with the wavelength. The mean index doesn't rise from 656 nm to 486, where it is 2.67 and 2.30, so it has no Abbe number.", "Sunlight (AM1.5G) offers 54.6 mA/cm² above the band gap of 0.80 eV, of which a film 500 nm thick on a mirror, with no reflection at its front, absorbs 45.9. With only the radiative loss of a perfect absorber with that gap, a film's efficiency would be 21.6%.", "HSE06 can hold up moments and open a false gap in a compound of a 4d or 5d metal that is really a metal, as many ruthenates and molybdates are."]}, "run_times": {"this_property": ["HSE06 single point with band energies, 2 runs (18 atoms, 48 k-points, bands at 4 k-points, spin-polarised): 1.8 to 1.9 min each on 16 vCPUs.", "PBEsol+U single point, 2 runs (18 atoms, 18 k-points, spin-polarised): 16 s each on 4 vCPUs (Intel Xeon).", "PBEsol+U search for the lowest filling of the orbitals (18 atoms, 18 k-points, spin-polarised, light settings): 83 s on 4 vCPUs (Intel Xeon).", "r²SCAN+U single point with independent-particle optics, 2 runs (18 atoms, 245 k-points, spin-polarised): 43 s (1 k-point for the optics, 67 empty bands) and 11 min (94 empty bands, k·p interpolation between the k-points) on 16 vCPUs (Intel Xeon).", "Together these used 4.2 vCPU-hours."]}}